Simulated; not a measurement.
{"formula": "Y2Sc2Rh", "space_group": "C2/c", "property": "magnetic ordering temperature, exchange couplings and magnons", "method": {"name": "r²SCAN linear response, with a classical Monte Carlo", "program": "The DFT code and UppASD 6.0.2"}, "notes": ["The spins are turned slightly, with all the electrons free to relax, and the energy is mapped on E = −Σ J e·e over pairs of unit vectors, so a positive J favours parallel spins.", "The model leaves out anisotropy, which can hold a collinear order against a small gain.", "The Curie–Weiss temperature is much rougher than an ordering temperature, and can have the wrong sign where couplings compete.", "A coupling's neighbours are the number of such pairs that an atom of its first site has, on average."], "caution": "Some of these results are doubtful; see the notes after them.", "structure": {"cell": {"a": 11.917, "b": 6.83, "c": 6.603, "beta": 107.52}, "sites": [["Y", "8f", 0.1463, 0.1004, 0.0874], ["Sc", "8f", 0.1157, 0.3886, 0.4824], ["Rh", "4e", 0, 0.6793, 0.25]], "relaxed_in": "r²SCAN", "starting_structure": "a calculated one from the Alexandria database"}, "values": {"curie_temperature_K": null, "mean_field_temperature_K": null, "curie_weiss_temperature_K": 57, "model_keeps_the_order": false, "magnon_bandwidth_meV": null, "mean_spins_with_what_they_induce_μB": {"Y": 0.35, "Sc": 0.13}, "chief_couplings": [{"pair": "Sc–Sc", "distance_Å": 3.22, "neighbours": 1, "J_meV": -0.01}, {"pair": "Sc–Sc", "distance_Å": 3.45, "neighbours": 1, "J_meV": -0.33}, {"pair": "Y–Sc", "distance_Å": 3.34, "neighbours": 1, "J_meV": 2.4}, {"pair": "Y–Sc", "distance_Å": 3.36, "neighbours": 1, "J_meV": 2.7}, {"pair": "Y–Sc", "distance_Å": 3.37, "neighbours": 1, "J_meV": 1.7}, {"pair": "Y–Sc", "distance_Å": 3.41, "neighbours": 1, "J_meV": 2.2}, {"pair": "Y–Y", "distance_Å": 3.58, "neighbours": 2, "J_meV": 8.4}, {"pair": "Y–Y", "distance_Å": 4.38, "neighbours": 2, "J_meV": -1.0}, {"pair": "Y–Y", "distance_Å": 8.05, "neighbours": 1, "J_meV": -1.7}]}, "ground_state": {"method": "r²SCAN", "program": "dft", "energy_above_hull_meV_per_atom": 79, "magnetic_order": "ferromagnetic"}, "notes_on_the_results": {"notes": ["No d or f shell in it has a moment of over 0.25 μB, so the model takes the atoms with the largest moments for its spins. Such moments needn't act as rigid spins, so its temperatures may be far off.", "In this calculation it is a metal.", "All of one atom's couplings add up to: Y +19.0, Sc +6.52 meV. The model fades them out between 12 and 24 Å, and each sum is of the faded ones, though the chief couplings are given whole. Couplings that aren't listed change these sums markedly.", "Cooled in UppASD, the model ends in a spiral with a period of about 12 Å, 2.9 meV per spin below this order. That gain is 31.1% of the cooled state's energy. In that state the Y–Sc pairs at 5.29 Å that are parallel in this order have a mean cosine of −1.00, and the Y–Y pairs at 8.05 Å that are parallel in this order have a mean cosine of −1.00.", "In a classical Monte Carlo (UppASD) the cooled state orders at 43 K, against 93 K in mean field. Since that state isn't the collinear order that was calculated, neither of its temperatures is given as a value. Couplings from small turns may not hold so far from the calculated order, so they suggest only that turning some spins would lower it. Moments this small change their size as they turn, which the model leaves out, so the temperatures may be wrong by a factor of two or more.", "The response is on a k-mesh of 384 points, with a smearing of 0.1 eV.", "A metal's distant couplings converge slowly. In our test on 142 metals of up to 16 atoms, by the force theorem, a k-mesh 1.5 times as fine, with the couplings faded out by 36 Å, changed the mean-field temperature by a median 1%. It changed those stiffnesses and magnon speeds that we would give as values by a median 3%, and one in ten by over 14%, and it reversed the order's stability against small turns in 9 of the metals.", "The remaining notes are on the crystal's structure and ground state.", "DFT often gives a metal weak moments that the real one lacks, so this one's may not be real."]}, "run_times": {"this_property": ["r²SCAN single point (10 atoms, 60 k-points, spin-polarised, light settings): 11 s on 4 vCPUs (AMD EPYC).", "r²SCAN single point with exchange couplings (10 atoms, 384 k-points, spin-polarised): 14 min on 60 vCPUs (Intel Xeon).", "UppASD, classical Heisenberg Monte Carlo temperature scan with the model's ground state (8 spins and 7,248 couplings per cell, supercells of some thousands of spins): 4.8 min on 4 vCPUs (AMD EPYC).", "Together these used 15 vCPU-hours."]}}